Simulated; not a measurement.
{"formula": "K4IrH6", "space_group": "Im-3m", "property": "orbital make-up of the electronic states", "method": {"name": "r²SCAN, with Löwdin's projections of the states", "program": "our DFT code", "known_error": "In our tests on 61 crystals, our DFT code and VASP agreed within 0.05 eV on a centre and 1 point on a share nine times in ten, but another choice of orbitals often changes a share by 10 to 60% of itself, and typically moves a centre by 0.1 eV, or by 0.3 for an early metal's d and 0.7 for a metal's p."}, "notes": ["Our DFT code projects the states on free atoms' orbitals, made orthogonal by Löwdin's method, and our own script averages over energy, so counts and shares are approximate.", "A shell's centre is the mean energy of the middle 80% of its filled states, over all its element's atoms, and its marks are the means around their 10% and 90% points. Its count includes its share of the bonds, so a formally empty shell has one too.", "Energies are from the Fermi level, and states are counted down to −12 eV, or −17 for K 3p. A shell may have gaps between its marks, so its centre is a mean and needn't be a level. Weight in a distant band can pull a mark far out, and the centre too.", "Densities of states are of both spins, and are converged to about 5%, except beside narrow peaks and in dips. Those at the Fermi level are averaged over about 0.1 eV, so beside a steep edge they take in its tail.", "The empty d shell of K isn't projected on, though those of Ca, Sr and Ba are. So the other atoms' figures take in part of that weight, and can read up to about a fifth higher than they would beside one of those three.", "These states are calculated without spin–orbit coupling, which would split Ir 5d."], "caution": "Some of these results are doubtful; see the notes after them.", "values": {"filled_shells": {"K 3p": {"electrons_per_atom": 6.0, "centre_eV": -16.15, "lower_mark_eV": -16.3, "upper_mark_eV": -15.9}, "Ir 5d": {"electrons_per_atom": 8.2, "centre_eV": -3.63, "lower_mark_eV": -6.5, "upper_mark_eV": -2.7}, "H 1s": {"electrons_per_atom": 1.3, "centre_eV": -4.87, "lower_mark_eV": -7.5, "upper_mark_eV": -3.9}}, "states_at_the_fermi_level_per_eV_per_atom": 0.21, "mean_states_per_eV_per_atom_in_ranges_from_the_fermi_level": {"−1.5 to 0 eV": 0.061, "−0.3 to 0 eV": 0.15, "0 to 0.3 eV": 0.29, "0 to 1.5 eV": 0.31}, "shares_at_the_fermi_level_percent": {"H 1s": 11, "Ir 5d": 4, "the rest": 85}, "states_at_the_fermi_level_per_eV_per_atom_of_its_element": {"Ir 5d": 0.091, "H 1s": 0.043}}, "structure": {"cell": {"a": 7.884}, "sites": [["K", "8c", 0.25, 0.25, 0.25], ["Ir", "2a", 0, 0, 0], ["H", "12e", 0.2138, 0, 0]], "relaxed_in": "r²SCAN", "starting_structure": "a calculated one from the Alexandria database"}, "ground_state": {"method": "r²SCAN", "program": "our DFT code", "energy_above_hull_meV_per_atom": 68, "magnetic_order": "none"}, "notes_on_the_results": {"notes": ["Within 1.5 eV of the Fermi level the density of states, per eV and atom and averaged over about 0.1 eV, is highest (0.43) at +0.55 eV. It stays above half of that from −0.03 to +0.78 eV. Unaveraged, it is under 0.002, as in a gap or a very light band, from about −2.61 to −1.11 eV.", "The rest of the states lies in shells that aren't named, such as most elements' outer s, or in no orbital, as between the atoms. At the Fermi level it is so large that the named shells are a poor description. Most metals' empty p shells aren't projected on, so their neighbours' counts and shares take in part of that weight.", "The remaining notes are on the crystal's structure and ground state.", "The crystal's relaxation began in space group P4/mnc with 22 atoms in the primitive cell, and ended within 0.03 Å of the higher symmetry of space group Im-3m.", "The ground state's Fermi level lies about 1.1 eV above a gap of about 1.5 eV, with 1 electron between them for every 11 atoms."]}, "run_times": {"this_property": ["Our DFT code, r²SCAN single point with density of states (11 atoms, 7×7×7 k-mesh, 12×12×12 k-mesh for the density of states): 10 s on 16 vCPUs (Intel Xeon)."]}}